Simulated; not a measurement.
{"formula": "Hf3TiZn2", "space_group": "P4mm", "property": "orbital make-up of the electronic states", "method": {"name": "r²SCAN, with Löwdin's projections of the states", "program": "our DFT code", "known_error": "In our tests on 61 crystals, our DFT code and VASP agreed within 0.05 eV on a centre and 1 point on a share nine times in ten, but another choice of orbitals often changes a share by 10 to 60% of itself, and typically moves a centre by 0.1 eV, or by 0.3 for an early metal's d and 0.7 for a metal's p."}, "notes": ["Our DFT code projects the states on free atoms' orbitals, made orthogonal by Löwdin's method, and our own script averages over energy, so counts and shares are approximate.", "A shell's centre is the mean energy of the middle 80% of its filled states, over all its element's atoms, and its marks are the means around their 10% and 90% points. Its count includes its share of the bonds, so a formally empty shell has one too.", "In our tests against measurement (in arXiv:1505.05245 and arXiv:2007.11150), r²SCAN put the d states of Zn and Cd 1.6 to 3.2 eV too high.", "Energies are from the Fermi level, and states are counted down to −17 eV. A shell may have gaps between its marks, so its centre is a mean and needn't be a level. Weight in a distant band can pull a mark far out, and the centre too.", "Densities of states are of both spins, and are converged to about 5%, except beside narrow peaks and in dips. Those at the Fermi level are averaged over about 0.1 eV, so beside a steep edge they take in its tail.", "The rest of the states lies in shells that aren't named, such as most elements' outer s, or in no orbital, as between the atoms. Most metals' empty p shells aren't projected on, so their neighbours' counts and shares take in part of that weight.", "These states are calculated without spin–orbit coupling, which would split Hf 5d."], "structure": {"cell": {"a": 3.194, "c": 10.979}, "sites": [["Hf", "1a", 0, 0, 0], ["Hf", "1a", 0, 0, 0.3287], ["Hf", "1b", 0.5, 0.5, 0.5182], ["Ti", "1b", 0.5, 0.5, 0.8275], ["Zn", "1a", 0, 0, 0.6863], ["Zn", "1b", 0.5, 0.5, 0.1633]], "relaxed_in": "r²SCAN", "starting_structure": "a calculated one from the Open Quantum Materials Database"}, "values": {"filled_shells": {"Hf 5d": {"electrons_per_atom": 3.3, "centre_eV": -1.8, "lower_mark_eV": -4.4, "upper_mark_eV": -0.5}, "Ti 3d": {"electrons_per_atom": 3.0, "centre_eV": -1.36, "lower_mark_eV": -3.4, "upper_mark_eV": -0.3}, "Zn 3d": {"electrons_per_atom": 9.9, "centre_eV": -7.37, "lower_mark_eV": -7.6, "upper_mark_eV": -7.2}}, "states_at_the_fermi_level_per_eV_per_atom": 0.76, "mean_states_per_eV_per_atom_in_ranges_from_the_fermi_level": {"−1.5 to 0 eV": 0.88, "−0.3 to 0 eV": 0.65, "0 to 0.3 eV": 0.78, "0 to 1.5 eV": 0.9}, "shares_at_the_fermi_level_percent": {"Hf 5d": 50, "Ti 3d": 26, "Zn 3d": 1, "the rest": 24}, "states_at_the_fermi_level_per_eV_per_atom_of_its_element": {"Hf 5d": 0.76, "Ti 3d": 1.17, "Zn 3d": 0.016}}, "ground_state": {"method": "r²SCAN", "program": "our DFT code", "energy_above_hull_meV_per_atom": 10, "magnetic_order": "none"}, "notes_on_the_results": {"notes": ["Within 1.5 eV of the Fermi level the density of states, per eV and atom and averaged over about 0.1 eV, is highest (1.51) at +1.00 eV. Within 1.5 eV of the Fermi level it is lowest (0.50) at +0.60 eV."]}, "run_times": {"this_property": ["Our DFT code, r²SCAN single point with density of states (6 atoms, 484 k-points, 2,646-point k-mesh for the density of states): 92 s on 4 vCPUs (AMD EPYC)."]}}